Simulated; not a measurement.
{"formula": "Hg2SeBrCl", "space_group": "C2/m", "property": "refractive index and optical absorption", "method": {"name": "r²SCAN+rVV10 by independent particles, moved to HSE06's gap, without excitons, local fields, phonons or spin–orbit coupling", "program": "dft", "known_error": "In our tests on 54 crystals with direct gaps over 1.2 eV, it missed the refractive index measured below the gap by 3% on average, while Abbe numbers were about a quarter too high, and absorption near the edge was often only half the measured."}, "notes": ["Local fields would lower the index and the absorption most for light polarised perpendicular to its chains. If p, d or f levels of Hg form a band edge, spin–orbit coupling mixes them, which can shrink the spread between polarisations.", "The onsets share the error of HSE06's gap. In our tests on 150 semiconductors to which it gave 1 to 4 eV, HSE06 missed the measured gap by 0.3 eV on average, and was up to about 1 eV too narrow in ionic ones.", "The remaining notes are on the crystal's structure and ground state.", "The gap in r²SCAN+rVV10 is typically 20 to 30% too narrow, by our tests."], "structure": {"cell": {"a": 13.376, "b": 4.423, "c": 10.617, "beta": 110.63}, "sites": [["Hg", "4i", 0.0699, 0, 0.3651], ["Hg", "4i", 0.3492, 0, 0.153], ["Se", "4i", 0.454, 0, 0.769], ["Br", "4i", 0.1685, 0, 0.6292], ["Cl", "4i", 0.1599, 0, 0.0545]], "relaxed_in": "r²SCAN+rVV10", "starting_structure": "a calculated one from the Alexandria database"}, "values": {"refractive_index_at_long_wavelengths": 2.32, "electronic_permittivity": 5.4, "refractive_index_at_589_nm": 2.53, "refractive_index_at_589_nm_by_polarisation": {"at 30° from c": 2.31, "at 51° from a": 2.52, "along b": 2.74}, "birefringence_at_long_wavelengths": 0.252, "birefringence_at_589_nm": 0.435, "abbe_number": null, "onset_of_direct_absorption_at_1_per_μm_eV": 2.53, "onset_above_band_gap_eV": 0.25, "onset_of_direct_absorption_at_10_per_μm_eV": 2.99, "direct_absorption_at_589_nm_per_μm": 0, "efficiency_of_an_ideal_solar_cell_0.5_μm_thick_by_direct_absorption_percent": 10.4}, "ground_state": {"method": "r²SCAN+rVV10", "program": "dft", "energy_above_hull_meV_per_atom": 56, "magnetic_order": "none"}, "notes_on_the_results": {"notes": ["Every transition is moved up by 0.62 eV, which makes the least direct gap 2.50 eV, as in HSE06. The band gap in HSE06 is 2.27 eV, and without phonons nothing is absorbed between the two.", "The transition across r²SCAN+rVV10's least direct gap, at Γ, is allowed: its Kane energy 2|p|²/m is 2.76 eV, as a mean over polarisations.", "Some polarisation reaches 1 per μm at 2.50 eV, and at 3.03 eV all of them do, a spread of 0.52 eV. The first polarisation lies along b and the last nearly perpendicular to the bc plane, 90° apart.", "Up to 10 eV, the mean ε₂, smoothed by 0.1 eV, has peaks of 4.6 at 3.4 eV, 6.2 at 4.9 eV, 6.0 at 6.7 eV and 5.0 at 8.0 eV.", "The mean index rises by 0.2912 from 656 to 486 nm, for an Abbe number of 5.3, which doesn't count, since the crystal absorbs at or near those wavelengths.", "Sunlight (AM1.5G) offers 9.4 mA/cm² above the band gap of 2.27 eV, of which a film 500 nm thick on a mirror, with no reflection at its front, absorbs 5.8 by direct transitions. With only the radiative loss of a perfect absorber with that gap, a film's efficiency would be 10.4%."]}, "run_times": {"this_property": ["HSE06 single point with band energies (10 atoms, 30 k-points, bands at 3 k-points): 17 s on 16 vCPUs (Intel Xeon).", "r²SCAN+rVV10 single point with independent-particle optics (10 atoms, 54 k-points, 123 bands, k·p interpolation between the k-points): 93 s on 4 vCPUs (Intel Xeon).", "r²SCAN+rVV10 single point with independent-particle optics (10 atoms, 54 k-points, 1 k-point for the optics, 20 empty bands): 47 s on 4 vCPUs (Intel Xeon).", "Together these used 14 vCPU-minutes."]}}